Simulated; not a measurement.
{"formula": "Ba3Hf2S7", "space_group": "Cmmm", "property": "relaxed structure and formation energy", "method": {"name": "r²SCAN+rVV10", "program": "dft", "known_error": "On layered crystals in our tests, it missed measured formation enthalpies by 0.08 eV per atom and volumes by 1.9% on average. Its competing phases and elements may have used any of our builds. Put on one zero, their energies agreed within 0.13 meV per atom in nine of ten, but about one magnetic run in fifty ended in another state."}, "notes": ["A learned potential took the relaxation's first steps, and DFT finished it. No distortion of lower symmetry was looked for, except any that an order of spins or orbitals brings, so the crystal may be unstable against one.", "The values with spin–orbit coupling rest on a further run, with no atom moved. All the others leave it out.", "The hull is built from a list of measured and predicted phases of these elements, in the same method. Most of those were relaxed by a learned potential and then loosely by DFT, which in a few left the potential's cell as it was.", "In our tests the cohesive energies of 22 transition metals missed by 0.4 eV per atom on average, and a compound carries its elements' errors in proportion.", "A label such as Ba1 counts that element's sites, in the structure's order.", "The formation energy is relative to bcc Ba, hcp Hf and orthorhombic S₈."], "caution": "Some of these results are doubtful; see the notes after them.", "values": {"formation_energy_eV_per_atom": -2.146, "energy_above_hull_meV_per_atom": 75, "cohesive_energy_eV_per_atom": 5.61, "band_gap_eV": 0.92, "gap_is_direct": false, "least_direct_gap_eV": 1.01, "density_g_per_cm3": 5.34, "volume_Å3_per_atom": 25.73, "magnetic_order": "none", "formation_energy_with_spin_orbit_eV_per_atom": -2.145, "band_gap_with_spin_orbit_eV": 0.92, "least_direct_gap_with_spin_orbit_eV": 0.97, "dimensions_of_bonding": 2, "is_polar": false, "nearest_neighbours_Å": {"Hf–S": 2.44, "Ba–S": 3.27}, "neighbours": {"Ba1": "12 S (4 at 3.44, 4 at 3.49 and 4 at 3.53 Å) [BaS₁₂ cuboctahedron]", "Ba2": "10 S at 3.27 to 3.85 Å", "Hf": "6 S at 2.44 to 2.57 Å [HfS₆ octahedron, angles 87 to 93°]", "S1, S2 and S3": "2 Hf at 2.44 to 2.57 Å (173 to 180° apart) and 4 Ba at 3.27 to 3.53 Å", "S4": "1 Hf at 2.48 Å and 6 Ba (4 at 3.52 and 2 at 3.85 Å)"}, "lowest_mixture_of_other_formulas": [{"formula": "BaHfS3", "space_group": "Pnma", "share_of_atoms": 0.694, "formation_energy_eV_per_atom": -2.164, "structure_is_from": "the Materials Project"}, {"formula": "Ba4HfS6", "space_group": "R-3c", "share_of_atoms": 0.306, "formation_energy_eV_per_atom": -2.35, "structure_is_by_analogy": true}], "energy_above_that_mixture_meV_per_atom": 75}, "structure": {"cell": {"a": 5.012, "b": 25.292, "c": 4.871}, "sites": [["Ba", "2a", 0, 0, 0], ["Ba", "4i", 0, 0.1821, 0], ["Hf", "4j", 0, 0.3982, 0.5], ["S", "2c", 0.5, 0, 0.5], ["S", "4i", 0, 0.4015, 0], ["S", "4j", 0, 0.0959, 0.5], ["S", "4j", 0, 0.3001, 0.5]], "relaxed_in": "r²SCAN+rVV10", "before_relaxation": {"source": "a calculated one from the Alexandria database", "space_group": "Cmmm", "cell": {"a": 5.028, "b": 26.013, "c": 4.921}, "sites": [["Ba", "2a", 0, 0, 0], ["Ba", "4i", 0, 0.1782, 0], ["Hf", "4j", 0, 0.4, 0.5], ["S", "2c", 0.5, 0, 0.5], ["S", "4i", 0, 0.4035, 0], ["S", "4j", 0, 0.0944, 0.5], ["S", "4j", 0, 0.3042, 0.5]]}}, "notes_on_the_results": {"notes": ["Through its 12 S, Ba1 shares faces with 6 Ba and 8 Hf, and corners with 12 Ba. Through its 10 S, Ba2 shares faces with 7 Ba and 4 Hf, edges with 4 Ba, and corners with 8 Ba and 2 Hf. Through its 6 S, Hf shares faces with 8 Ba, and corners with 2 Ba and 5 Hf (Hf–S–Hf 173 to 180°).", "The strongest bonds, judged by their lengths, form layers, and the shortest contact between those is S–S at 3.56 Å. The longer bonds between the layers, of which the shortest is Ba–S at 3.85 Å, would make it count as three-dimensional if all were about 0.1 Å shorter, so calling it layered says little about how firmly the layers hold.", "Another structure of this formula, one built by analogy with a form of Ba₃Zr₂S₇, in space group I4/mmm, lies 70 meV per atom below the crystal. That structure has a formation energy of −2.216 eV per atom and 26.1 Å³ per atom, and is listed with 12 atoms in its primitive cell. On its own mesh of k-points, that structure's gap is 1.0 eV in r²SCAN+rVV10.", "No moments survive from a start with parallel spins.", "The band gap is indirect, from a point near k = (0.5, 0.5, 0.11) to the zone-boundary point k = (0, 1, 0). The least direct gap lies at Γ. Here k is in the reciprocal axes of the conventional cell.", "At its size, the gap in r²SCAN+rVV10 is typically 20 to 40% too narrow, by our tests, and can be under half the real one."]}, "run_times": {"relaxation_and_ground_state": ["The learned potential PET-MAD, first guess at the structure, which DFT may not use (12 atoms): 12 s on 4 vCPUs (AMD EPYC).", "r²SCAN+rVV10 single point, 4 runs (12 atoms): from 9 s (48 k-points) to 20 s (128 k-points) on 4 vCPUs (AMD EPYC), summing to 66 s.", "r²SCAN+rVV10 relaxation (12 atoms, 60 k-points, 6 steps): 12 s on 16 vCPUs (AMD EPYC).", "r²SCAN+rVV10 single point with band energies (12 atoms, 80 k-points, bands at 100 k-points): 15 s on 16 vCPUs (AMD EPYC).", "r²SCAN+rVV10 single point with band energies (12 atoms, 80 k-points, bands at 18 k-points): 15 s on 4 vCPUs (AMD EPYC).", "r²SCAN+rVV10+SOC single point with band energies (12 atoms, 48 k-points, bands at 12 k-points): 13 s on 16 vCPUs (AMD EPYC).", "Together these used 17 vCPU-minutes."]}}